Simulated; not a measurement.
{"series": "The hops that limit the travel of guests between the sites in zinc-blende CdTe, at the charge -1", "what_changes": "the guest", "about": "These values are gathered from the members' own records, and the series may have further members that aren't given here. A pair of members is compared in the methods that have both. The methods disagree on it if two put it in opposite orders, each by more than any stated margin, and it's otherwise too close to tell if one is within that margin. Signs are counted likewise. A percentage is null where the mean size is within the margin. Agreement between methods doesn't show that they're right.", "quantities": [{"quantity": "the migration volume, in Å³", "methods_and_checks": ["Plane-wave PAW DFT, from supercells' stresses, with each method on its own lattice. This kind missed its check against measurements. The main methods missed five measured migration volumes, all small, by 93% of their mean size on average. Only one was in a host with a gap, germanium, where r²SCAN has the right sign but over twice the size. No saddle's anisotropy was checked. A migration volume can depend on the supercell's size, mostly in oxides and Ge. In r²SCAN a larger supercell changed 13 of 77 migration volumes by over 10% and 0.5 Å³, with a median of 19% among those. Ten of them were among the 32 in oxides, and two among the five in Ge."], "members": [{"member": "an interstitial As", "note": "The atom that moves most is Cd.", "r²SCAN": -4.6, "PBEsol": -6.8, "DD-r²SCAN": -3.7}, {"member": "an interstitial Br", "r²SCAN": -13.1, "HSE06": -11.4, "PBEsol": -12.8}, {"member": "an interstitial Cl", "r²SCAN": -10.3, "HSE06": -8.6, "PBEsol": -9.5}, {"member": "an interstitial F", "r²SCAN": -3.1, "HSE06": -2.1, "PBEsol": -2.3}, {"member": "an interstitial H", "r²SCAN": -2.1, "HSE06": -1.5, "PBEsol": -1.9}], "agreement": {"margin": 0.7, "all methods": {"on_each_member's_sign": {"agree": 5, "disagree": 0}, "on_each_pair's_order": {"agree": 9, "disagree": 0, "too_close_to_tell": 1}}, "PBEsol against r²SCAN": {"on_each_member's_sign": {"agree": 5, "disagree": 0}, "on_each_pair's_order": {"agree": 9, "disagree": 0, "too_close_to_tell": 1}, "mean_difference": -0.02, "mean_absolute_difference_as_percent_of_the_mean_size": 13.0, "mean_absolute_difference_in_changes_between_members_as_percent_of_their_mean_size": 22.6}, "HSE06 against r²SCAN": {"on_each_member's_sign": {"agree": 4, "disagree": 0}, "on_each_pair's_order": {"agree": 5, "disagree": 0, "too_close_to_tell": 1}, "mean_difference": 1.25, "mean_absolute_difference_as_percent_of_the_mean_size": 17.5, "mean_absolute_difference_in_changes_between_members_as_percent_of_their_mean_size": 10.0}}}]}